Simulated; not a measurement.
{"material": "Y₂Au on InGaAs₂(001)", "family": "metallic compounds on III–V and II–VI semiconductors", "design": {"semiconductor": "InGaAs2", "face": "(001)", "contact": "Y2Au"}, "name": "Y₂Au on InGaAs₂(001)", "semiconductor": "InGaAs2", "semiconductor_face": "(001)", "contact": "Y2Au", "contact_structure": "relaxed from COD 2018284", "contact_space_group": "Pnma", "spin": "none, so any magnetic order is left out", "terminating_element": null, "segregated_element": null, "method": "Periodic cells of alternating semiconductor and contact, each with two interfaces and its own orientation of the contact, which takes the strain. The learned potential PET-MAD chose each cell's endings and arrangement. Our DFT code then relaxed all but the semiconductor's middle in r²SCAN (with that build's own PAW datasets, at 480 eV). That build's own runs of the bulk crystals set its energies and levels against tables of the crystals' lattices, energies of formation and HSE06 band edges. Those tables and the comparison with measurements were made beforehand, with older builds of our DFT code. The potential searched each cell twice, on slabs with 6 and with 12 Å of the contact, and the first structure was kept unless the second was over 0.02 J/m² lower by that potential. A barrier joins r²SCAN's Fermi level to the bulk's HSE06 band edges through the electrostatic potential in that middle, with spin–orbit coupling in the valence edge. It and the interface energy are means of the cell's two interfaces. The interface energy is against the bulk semiconductor and the strained contact, whose strain energy is the learned potential's, at the chemical potentials given, which are in the middle of any range that is left free, and against the pure element for any added atoms. That with no reservoir has each cell at the potentials that favour it least, of those that the two crystals allow with the difference between the two mixed elements held as given. A relaxation has settled once its forces are under 0.12 eV/Å and the next step promises under 0.03 eV, or once they are under 0.35 eV/Å and two steps have gained under 0.03 eV.", "check_against_measurements": {"summary": "This method failed its comparison with measurements on such contacts. Against 47 published barriers of cleanly laid contacts on III–V crystals, nearly all pure metals and two on an antimony-covered face, it was 0.30 eV off (root mean square), and 0.19 eV too low on average. The difference between two contacts on one crystal was 0.22 eV off, which is worse than the 0.17 eV of predicting none, though the difference between two semiconductors under one metal did beat that. These compounds, the ordered alloys and interface energies are unchecked. So these values are this method's, and aren't known to be a real contact's.", "properties": {}}, "notes": ["arsenic's chemical potential is against its layers as r²SCAN relaxed them, which lie much further apart than in grey arsenic", "every interface is clean and at 0 K; the search lets the outer 3 to 4 Å of each crystal mix, which for a reactive metal can take up most or all of the contact, as that may be only 11 Å thick", "the search is short and can miss the lowest arrangement, and the barriers have no image lowering or band bending", "the k-mesh is shifted to leave out the zone's centre, so states at a band's very edge aren't sampled; a negative barrier means that the Fermi level lies in the band, and its size is rough", "VASP supplied the band edges' small steps from the k-mesh to the true extrema, and the spin–orbit shift", "the two mixed elements' chemical potentials differ as the energies of formation of InAs and GaAs do, or as nearly as the contact allows", "InGaAs₂ is an ordered crystal, which stands for the alloy with equal parts"], "caution": "Some of these results are doubtful; see the notes after them.", "electron_barrier_eV": -0.36, "hole_barrier_eV": 0.87, "hse06_band_gap_eV": 0.52, "interface_energy_J_per_m2": -2.09, "interface_energy_with_no_reservoir_J_per_m2": -1.66, "values_are": "means over the cells", "cells_without_a_result": 0, "barrier_standard_error_eV": 0.18, "barrier_standard_error_is": "from the difference between a cell's two interfaces", "chemical_potentials_against_the_elements_eV": {"In": -0.36, "Ga": -0.49, "As": -0.36, "Y": -0.55, "Au": -1.1}, "cells": [{"contact_face": "(110)", "contact_strains_percent": [-4.6, -6.9], "area_angstrom2": 69.0, "formula": "As39Au10Ga16In16Y25", "electron_barrier_eV": -0.4, "hole_barrier_eV": 0.92, "interface_energy_J_per_m2": -2.43, "rough_electron_barriers_at_the_semiconductors_upper_and_lower_faces_from_the_field_in_its_middle_eV": [-0.5, -0.3], "depth_of_the_deepest_atom_whose_bonding_differs_from_the_bulks_angstrom": 3.7, "k_mesh": [4, 4, 1], "largest_force_eV_per_angstrom": 0.08, "relaxation_settled": true, "thickest_mixed_layer_angstrom": 6.0, "contact_atoms": 35, "contact_atoms_over_3.6_angstrom_from_the_semiconductors": 12, "structure_from_the_learned_potential": {"lattice_angstrom": [[8.308, -0.0, 0.0], [-0.0, 8.308, 0.0], [-5.204, -1.141, 39.359]], "species": ["Au", "Y", "Y", "As", "Y", "Au", "As", "As", "Y", "Y", "As", "As", "Y", "Y", "In", "In", "Y", "As", "As", "As", "As", "In", "In", "Ga", "Ga", "Ga", "Ga", "As", "As", "As", "As", "In", "In", "In", "In", "As", "As", "As", "As", "Ga", "Ga", "Ga", "Ga", "As", "As", "As", "As", "In", "In", "In", "In", "As", "As", "As", "As", "Ga", "Ga", "Ga", "Ga", "As", "As", "As", "As", "In", "In", "In", "In", "As", "As", "As", "As", "Ga", "Ga", "Ga", "Ga", "Y", "Y", "As", "As", "Y", "Y", "As", "As", "Au", "As", "Y", "Y", "Y", "Au", "As", "Y", "Au", "Au", "Y", "Y", "Y", "Y", "Au", "Au", "Y", "Y", "Y", "Y", "Au", "Au", "Y"], "cartesian_positions_angstrom": [[3.227, 6.035, -16.244], [7.553, 2.882, -15.521], [3.25, 3.208, -15.426], [0.507, 5.5, -15.493], [1.373, -0.111, -14.998], [4.217, 0.288, -15.132], [1.277, 2.605, -13.511], [5.586, 3.95, -13.734], [4.126, 5.973, -12.522], [8.055, 5.423, -12.733], [6.207, -0.481, -13.24], [1.74, -0.859, -12.278], [3.827, 1.277, -12.211], [8.013, 1.079, -11.723], [1.957, 3.317, -10.67], [5.922, 3.341, -10.858], [1.752, 6.786, -9.574], [4.013, 4.926, -9.835], [-0.215, 4.7, -9.88], [4.12, 0.132, -9.518], [-0.031, 0.597, -9.033], [5.933, 1.882, -8.235], [2.305, 1.853, -8.228], [-0.043, -0.773, -7.034], [8.264, 5.03, -7.288], [4.189, -0.818, -7.2], [4.147, 5.032, -7.251], [6.191, 8.301, -5.934], [6.221, 4.195, -6.083], [2.107, -0.004, -5.955], [2.054, 4.178, -6.114], [6.231, 6.231, -4.323], [6.231, 2.077, -4.323], [2.077, 6.231, -4.323], [2.077, 2.077, -4.323], [-0.0, 6.231, -2.726], [8.308, 2.077, -2.726], [4.154, 6.231, -2.726], [4.154, 2.077, -2.726], [0.0, 0.0, -1.363], [8.308, 4.154, -1.363], [4.154, -0.0, -1.363], [4.154, 4.154, -1.363], [6.231, 8.308, 0.0], [6.231, 4.154, 0.0], [2.077, -0.0, 0.0], [2.077, 4.154, 0.0], [6.231, 6.231, 1.597], [6.231, 2.077, 1.597], [2.077, 6.231, 1.597], [2.077, 2.077, 1.597], [-0.0, 6.231, 3.195], [8.308, 2.077, 3.195], [4.154, 6.231, 3.195], [4.154, 2.077, 3.195], [0.0, 0.0, 4.557], [8.308, 4.154, 4.557], [4.154, -0.0, 4.557], [4.154, 4.154, 4.557], [6.24, 8.288, 5.912], [6.245, 4.12, 5.908], [2.065, 0.017, 5.967], [2.062, 4.171, 5.965], [6.251, 2.048, 7.496], [2.027, 2.097, 7.561], [6.239, 6.2, 7.464], [2.023, 6.252, 7.567], [4.159, 2.076, 9.139], [4.166, 6.216, 9.115], [8.263, 2.079, 9.282], [8.237, 6.227, 9.233], [4.835, -0.031, 10.291], [4.834, 4.156, 10.333], [7.412, -0.024, 10.368], [7.395, 4.165, 10.377], [1.791, 1.779, 12.732], [5.977, 5.904, 13.009], [3.844, 7.988, 12.588], [3.863, 3.861, 12.651], [1.8, 5.91, 12.991], [5.97, 1.735, 12.787], [8.086, 7.983, 12.794], [8.068, 3.857, 12.794], [6.001, 6.006, 16.13], [1.847, 1.87, 15.584], [3.918, 8.058, 15.414], [3.972, 3.829, 15.538], [8.084, 8.159, 15.676], [1.83, 5.841, 16.043], [5.936, 1.735, 15.64], [-0.353, 3.798, 15.667], [2.244, 8.246, 17.787], [-0.193, 0.629, 19.16], [3.908, 5.982, 18.364], [5.355, 1.205, 18.553], [-0.053, 6.023, 18.389], [1.906, 2.759, 18.42], [5.98, 4.065, 18.435], [1.634, 5.079, 20.486], [6.571, 7.213, 21.277], [-0.713, 3.296, 20.747], [2.287, 7.986, 20.735], [4.198, 3.869, 21.158], [0.14, 9.25, 22.155], [4.656, 1.033, 21.628], [0.888, 5.231, 23.462]]}, "structure_relaxed_in_r2scan": {"lattice_angstrom": [[8.308, 0.0, 0.0], [0.0, 8.308, 0.0], [-5.082, -1.068, 39.371]], "species": ["Au", "Y", "Y", "As", "Y", "Au", "As", "As", "Y", "Y", "As", "As", "Y", "Y", "In", "In", "Y", "As", "As", "As", "As", "In", "In", "Ga", "Ga", "Ga", "Ga", "As", "As", "As", "As", "In", "In", "In", "In", "As", "As", "As", "As", "Ga", "Ga", "Ga", "Ga", "As", "As", "As", "As", "In", "In", "In", "In", "As", "As", "As", "As", "Ga", "Ga", "Ga", "Ga", "As", "As", "As", "As", "In", "In", "In", "In", "As", "As", "As", "As", "Ga", "Ga", "Ga", "Ga", "Y", "Y", "As", "As", "Y", "Y", "As", "As", "Au", "As", "Y", "Y", "Y", "Au", "As", "Y", "Au", "Au", "Y", "Y", "Y", "Y", "Au", "Au", "Y", "Y", "Y", "Y", "Au", "Au", "Y"], "cartesian_positions_angstrom": [[3.132, 6.096, -16.365], [7.406, 2.87, -15.412], [3.033, 3.284, -15.388], [0.44, 5.522, -15.556], [1.255, -0.051, -14.94], [4.057, 0.351, -15.01], [1.14, 2.698, -13.354], [5.412, 4.194, -13.756], [4.432, 6.365, -12.194], [8.115, 5.4, -12.8], [6.412, -0.276, -13.542], [1.794, -0.893, -12.267], [3.725, 1.532, -12.227], [7.997, 0.95, -11.633], [1.645, 3.206, -10.459], [6.003, 3.412, -10.923], [1.84, 6.812, -9.524], [3.876, 4.696, -9.881], [-0.312, 4.93, -9.851], [4.391, -0.036, -9.739], [0.266, 0.778, -8.923], [6.043, 1.922, -8.334], [2.801, 1.816, -8.16], [0.03, -0.683, -6.995], [8.26, 5.108, -7.253], [4.287, -0.896, -7.311], [4.093, 4.953, -7.299], [6.204, 8.294, -5.93], [6.204, 4.201, -6.091], [2.195, -0.039, -5.898], [2.033, 4.185, -6.071], [6.231, 6.231, -4.323], [6.231, 2.077, -4.323], [2.077, 6.231, -4.323], [2.077, 2.077, -4.323], [0.0, 6.231, -2.726], [8.308, 2.077, -2.726], [4.154, 6.231, -2.726], [4.154, 2.077, -2.726], [0.0, 0.0, -1.363], [8.308, 4.154, -1.363], [4.154, 0.0, -1.363], [4.154, 4.154, -1.363], [6.231, 8.308, 0.0], [6.231, 4.154, 0.0], [2.077, 0.0, 0.0], [2.077, 4.154, 0.0], [6.231, 6.231, 1.597], [6.231, 2.077, 1.597], [2.077, 6.231, 1.597], [2.077, 2.077, 1.597], [0.0, 6.231, 3.195], [8.308, 2.077, 3.195], [4.154, 6.231, 3.195], [4.154, 2.077, 3.195], [0.0, 0.0, 4.557], [8.308, 4.154, 4.557], [4.154, 0.0, 4.557], [4.154, 4.154, 4.557], [6.235, 8.271, 5.902], [6.237, 4.114, 5.898], [2.064, -0.01, 5.958], [2.063, 4.158, 5.957], [6.236, 2.034, 7.484], [2.025, 2.074, 7.559], [6.234, 6.183, 7.476], [2.019, 6.227, 7.586], [4.157, 2.03, 9.116], [4.169, 6.168, 9.116], [8.255, 2.033, 9.224], [8.23, 6.181, 9.225], [4.856, -0.069, 10.292], [4.854, 4.094, 10.34], [7.415, -0.059, 10.374], [7.393, 4.098, 10.38], [1.813, 1.833, 12.793], [6.003, 5.978, 13.152], [3.871, 8.04, 12.575], [3.893, 3.922, 12.642], [1.804, 5.964, 13.068], [5.987, 1.804, 12.812], [8.097, 8.047, 12.778], [8.084, 3.91, 12.771], [6.039, 6.031, 16.148], [1.852, 1.888, 15.574], [3.922, 8.078, 15.432], [3.984, 3.858, 15.58], [8.077, 8.211, 15.729], [1.848, 5.864, 16.047], [5.931, 1.766, 15.589], [-0.348, 3.811, 15.712], [2.272, 8.278, 17.803], [-0.221, 0.677, 19.052], [3.938, 6.022, 18.366], [5.335, 1.301, 18.519], [-0.021, 6.047, 18.407], [1.96, 2.805, 18.408], [6.005, 4.134, 18.548], [1.689, 5.103, 20.484], [6.642, 7.347, 21.295], [-0.655, 3.281, 20.773], [2.207, 8.059, 20.704], [4.249, 3.864, 21.14], [0.157, 9.298, 22.295], [4.541, 1.007, 21.755], [0.901, 5.328, 23.467]]}}, {"contact_face": "(001)", "contact_strains_percent": [1.8, -4.6], "area_angstrom2": 103.5, "formula": "As56Au24Ga24In25Y49", "electron_barrier_eV": -0.31, "hole_barrier_eV": 0.83, "interface_energy_J_per_m2": -1.76, "rough_electron_barriers_at_the_semiconductors_upper_and_lower_faces_from_the_field_in_its_middle_eV": [-0.66, 0.04], "depth_of_the_deepest_atom_whose_bonding_differs_from_the_bulks_angstrom": 3.7, "k_mesh": [4, 2, 1], "largest_force_eV_per_angstrom": 0.062, "relaxation_settled": true, "thickest_mixed_layer_angstrom": 5.1, "contact_atoms": 73, "contact_atoms_over_3.6_angstrom_from_the_semiconductors": 33, "structure_from_the_learned_potential": {"lattice_angstrom": [[8.308, -0.0, 0.0], [-0.0, 12.462, 0.0], [-5.153, 5.884, 43.713]], "species": ["Au", "Au", "Au", "Au", "Au", "Y", "Y", "Y", "As", "Au", "As", "Y", "Y", "Y", "Y", "As", "As", "As", "In", "As", "Y", "As", "Y", "Y", "Y", "Y", "Y", "In", "As", "As", "As", "As", "In", "In", "In", "In", "In", "Ga", "Ga", "Ga", "Ga", "Ga", "Ga", "As", "As", "As", "As", "As", "As", "As", "In", "In", "In", "In", "In", "In", "As", "As", "As", "As", "As", "As", "Ga", "Ga", "Ga", "Ga", "Ga", "Ga", "As", "As", "As", "As", "As", "As", "In", "In", "In", "In", "In", "In", "As", "As", "As", "As", "As", "As", "Ga", "Ga", "Ga", "Ga", "Ga", "Ga", "As", "As", "As", "As", "As", "As", "In", "In", "In", "In", "In", "In", "As", "As", "As", "As", "As", "As", "Ga", "Ga", "Ga", "Ga", "Ga", "Ga", "Y", "Y", "As", "Y", "As", "As", "As", "As", "Y", "As", "Y", "Y", "Au", "Y", "Au", "Au", "Y", "Y", "Y", "Y", "As", "Au", "Y", "Au", "As", "Au", "Y", "Y", "Y", "Au", "Au", "Au", "Y", "Y", "Y", "Y", "Y", "Y", "Au", "Au", "Au", "Y", "Y", "Y", "Y", "Y", "Y", "Au", "Au", "Au", "Y", "Y", "Y", "Y", "Y", "Y", "Au", "Au", "Au", "Y", "Y", "Y"], "cartesian_positions_angstrom": [[6.651, 8.269, -17.492], [1.817, 4.612, -17.2], [3.63, 0.072, -16.517], [6.666, 5.206, -16.425], [3.899, 8.972, -16.428], [6.345, 11.202, -15.889], [9.213, 7.444, -16.185], [4.371, 3.309, -15.523], [8.83, 10.166, -15.092], [3.214, 6.218, -15.061], [7.004, 1.588, -14.725], [8.589, 4.162, -14.34], [9.634, 0.391, -14.478], [5.934, 7.466, -14.469], [2.855, 9.178, -13.708], [2.671, 2.619, -13.356], [5.743, 4.814, -13.448], [8.832, 7.087, -13.334], [4.557, 0.403, -13.679], [5.424, 10.239, -13.34], [7.922, 9.696, -12.275], [1.873, 11.388, -11.917], [6.346, 2.557, -11.846], [3.059, 5.223, -12.108], [2.943, 1.35, -10.816], [7.1, 6.165, -11.238], [2.709, 9.246, -10.058], [5.701, -0.6, -10.924], [4.534, 7.742, -11.683], [4.379, 3.865, -9.872], [0.075, 8.338, -9.692], [8.776, 3.884, -11.343], [8.38, 12.124, -9.878], [4.599, 6.584, -9.201], [6.21, 1.966, -8.554], [0.777, 2.454, -8.971], [7.31, 6.423, -8.06], [0.05, -0.759, -7.192], [8.2, 4.136, -7.088], [8.375, 9.22, -7.292], [4.144, 12.907, -7.132], [3.841, 3.157, -7.438], [4.132, 8.605, -7.392], [4.194, 11.125, -8.787], [6.307, 0.01, -5.936], [5.971, 4.078, -5.983], [6.255, 8.308, -6.08], [2.037, 12.474, -5.912], [2.065, 4.138, -5.958], [2.067, 8.37, -6.002], [6.231, 10.385, -4.323], [6.231, 2.077, -4.323], [6.231, 6.231, -4.323], [2.077, 10.385, -4.323], [2.077, 2.077, -4.323], [2.077, 6.231, -4.323], [-0.0, 10.385, -2.726], [8.308, 2.077, -2.726], [8.308, 6.231, -2.726], [4.154, 10.385, -2.726], [4.154, 2.077, -2.726], [4.154, 6.231, -2.726], [0.0, 0.0, -1.363], [8.308, 4.154, -1.363], [8.308, 8.308, -1.363], [4.154, 12.462, -1.363], [4.154, 4.154, -1.363], [4.154, 8.308, -1.363], [6.231, -0.0, 0.0], [6.231, 4.154, 0.0], [6.231, 8.308, 0.0], [2.077, 12.462, 0.0], [2.077, 4.154, 0.0], [2.077, 8.308, 0.0], [6.231, 10.385, 1.597], [6.231, 2.077, 1.597], [6.231, 6.231, 1.597], [2.077, 10.385, 1.597], [2.077, 2.077, 1.597], [2.077, 6.231, 1.597], [-0.0, 10.385, 3.195], [8.308, 2.077, 3.195], [8.308, 6.231, 3.195], [4.154, 10.385, 3.195], [4.154, 2.077, 3.195], [4.154, 6.231, 3.195], [0.0, 0.0, 4.557], [8.308, 4.154, 4.557], [8.308, 8.308, 4.557], [4.154, 12.462, 4.557], [4.154, 4.154, 4.557], [4.154, 8.308, 4.557], [6.249, -0.024, 5.918], [6.26, 4.138, 5.951], [6.249, 8.301, 5.927], [2.055, 12.454, 5.966], [2.052, 4.154, 5.965], [2.052, 8.335, 5.972], [1.977, 6.247, 7.518], [6.238, 10.374, 7.49], [6.232, 6.228, 7.5], [6.263, 2.037, 7.501], [2.0, 2.07, 7.532], [1.96, 10.403, 7.58], [4.146, 2.066, 9.09], [4.13, 10.365, 9.095], [4.107, 6.192, 9.09], [8.209, 10.399, 9.299], [8.284, 6.224, 9.371], [-0.008, 2.058, 9.388], [4.785, 4.136, 10.303], [4.702, 12.452, 10.301], [4.668, 8.248, 10.309], [7.257, 8.332, 10.354], [7.309, 4.14, 10.502], [7.311, 12.427, 10.473], [1.484, 6.158, 12.047], [1.51, 1.912, 12.06], [3.558, 4.02, 12.434], [5.685, 10.277, 12.392], [3.539, 12.339, 12.537], [3.562, 8.145, 12.627], [7.798, 8.209, 12.783], [7.914, 3.984, 12.948], [5.723, 1.862, 12.889], [7.835, 12.3, 12.944], [5.67, 6.089, 13.034], [1.541, 10.207, 13.119], [0.162, 6.272, 14.808], [3.594, 3.904, 15.272], [1.229, 2.003, 15.028], [4.418, 9.905, 15.021], [3.242, 12.489, 15.521], [7.08, 8.698, 15.583], [2.899, 7.56, 15.798], [7.374, 3.749, 15.921], [5.448, 1.72, 15.684], [5.542, 6.145, 15.881], [7.676, 12.334, 15.963], [1.493, 10.16, 16.083], [1.593, 5.116, 16.792], [5.115, 4.182, 17.948], [7.754, 6.278, 18.244], [1.903, 2.442, 18.024], [4.832, 10.42, 17.875], [2.293, 11.909, 18.43], [5.148, 7.689, 18.296], [7.589, 3.088, 19.06], [0.049, 9.911, 18.674], [3.018, 5.849, 19.088], [5.319, 1.384, 18.619], [2.94, 9.014, 20.394], [5.76, 4.744, 20.743], [0.099, 0.539, 20.253], [0.714, 7.247, 20.704], [3.444, 3.046, 20.604], [6.108, 11.307, 20.476], [3.362, -0.023, 21.122], [6.184, 8.239, 20.976], [0.751, 4.159, 21.312], [0.54, 10.292, 22.418], [3.381, 6.321, 22.744], [6.186, 1.82, 22.377], [3.225, 9.161, 23.338], [5.968, 5.197, 23.543], [0.585, 0.889, 23.166], [-0.008, 6.907, 23.519], [2.881, 2.659, 23.494], [5.591, 10.769, 23.316], [2.566, 11.648, 24.766], [5.478, 7.772, 25.302], [-0.32, 3.541, 24.784], [7.882, 9.432, 25.124], [2.021, 5.263, 25.008], [4.894, 0.938, 24.726], [2.127, 8.175, 26.137], [4.721, 4.198, 26.067], [7.453, -0.114, 25.864]]}, "structure_relaxed_in_r2scan": {"lattice_angstrom": [[8.308, 0.0, 0.0], [0.0, 12.462, 0.0], [-5.167, 5.829, 43.808]], "species": ["Au", "Au", "Au", "Au", "Au", "Y", "Y", "Y", "As", "Au", "As", "Y", "Y", "Y", "Y", "As", "As", "As", "In", "As", "Y", "As", "Y", "Y", "Y", "Y", "Y", "In", "As", "As", "As", "As", "In", "In", "In", "In", "In", "Ga", "Ga", "Ga", "Ga", "Ga", "Ga", "As", "As", "As", "As", "As", "As", "As", "In", "In", "In", "In", "In", "In", "As", "As", "As", "As", "As", "As", "Ga", "Ga", "Ga", "Ga", "Ga", "Ga", "As", "As", "As", "As", "As", "As", "In", "In", "In", "In", "In", "In", "As", "As", "As", "As", "As", "As", "Ga", "Ga", "Ga", "Ga", "Ga", "Ga", "As", "As", "As", "As", "As", "As", "In", "In", "In", "In", "In", "In", "As", "As", "As", "As", "As", "As", "Ga", "Ga", "Ga", "Ga", "Ga", "Ga", "Y", "Y", "As", "Y", "As", "As", "As", "As", "Y", "As", "Y", "Y", "Au", "Y", "Au", "Au", "Y", "Y", "Y", "Y", "As", "Au", "Y", "Au", "As", "Au", "Y", "Y", "Y", "Au", "Au", "Au", "Y", "Y", "Y", "Y", "Y", "Y", "Au", "Au", "Au", "Y", "Y", "Y", "Y", "Y", "Y", "Au", "Au", "Au", "Y", "Y", "Y", "Y", "Y", "Y", "Au", "Au", "Au", "Y", "Y", "Y"], "cartesian_positions_angstrom": [[6.757, 8.31, -17.552], [1.892, 4.699, -17.276], [3.582, 0.177, -16.56], [6.714, 5.294, -16.462], [4.011, 9.044, -16.453], [6.348, 11.297, -15.984], [9.283, 7.472, -16.147], [4.373, 3.334, -15.644], [8.827, 10.243, -15.086], [3.339, 6.283, -15.127], [7.014, 1.608, -14.832], [8.469, 4.153, -14.368], [9.651, 0.468, -14.539], [5.975, 7.573, -14.497], [2.872, 9.332, -13.727], [2.646, 2.792, -13.486], [5.649, 4.92, -13.55], [8.862, 7.163, -13.291], [4.522, 0.439, -13.776], [5.499, 10.285, -13.429], [7.943, 9.817, -12.243], [1.999, 11.527, -11.845], [6.034, 2.637, -11.901], [2.884, 5.436, -12.208], [2.316, 1.867, -10.891], [7.023, 6.217, -11.299], [2.754, 9.356, -10.018], [5.433, -0.556, -11.046], [4.5, 7.801, -11.642], [4.06, 4.052, -9.922], [0.128, 8.37, -9.734], [8.582, 3.882, -11.37], [8.202, 12.169, -10.001], [4.633, 6.624, -9.148], [5.197, 1.678, -8.967], [-0.301, 2.406, -9.096], [7.403, 6.436, -8.134], [-0.031, -0.73, -7.32], [8.362, 4.178, -7.232], [8.31, 9.245, -7.328], [4.138, 12.453, -7.117], [4.159, 3.6, -7.292], [4.128, 8.478, -7.282], [4.735, 10.606, -8.573], [6.31, -0.003, -5.889], [6.196, 4.134, -5.912], [6.259, 8.274, -6.01], [1.991, 12.466, -5.941], [2.145, 4.141, -5.941], [2.011, 8.343, -5.975], [6.231, 10.385, -4.323], [6.231, 2.077, -4.323], [6.231, 6.231, -4.323], [2.077, 10.385, -4.323], [2.077, 2.077, -4.323], [2.077, 6.231, -4.323], [0.0, 10.385, -2.726], [8.308, 2.077, -2.726], [8.308, 6.231, -2.726], [4.154, 10.385, -2.726], [4.154, 2.077, -2.726], [4.154, 6.231, -2.726], [0.0, 0.0, -1.363], [8.308, 4.154, -1.363], [8.308, 8.308, -1.363], [4.154, 12.462, -1.363], [4.154, 4.154, -1.363], [4.154, 8.308, -1.363], [6.231, 0.0, 0.0], [6.231, 4.154, 0.0], [6.231, 8.308, 0.0], [2.077, 12.462, 0.0], [2.077, 4.154, 0.0], [2.077, 8.308, 0.0], [6.231, 10.385, 1.597], [6.231, 2.077, 1.597], [6.231, 6.231, 1.597], [2.077, 10.385, 1.597], [2.077, 2.077, 1.597], [2.077, 6.231, 1.597], [0.0, 10.385, 3.195], [8.308, 2.077, 3.195], [8.308, 6.231, 3.195], [4.154, 10.385, 3.195], [4.154, 2.077, 3.195], [4.154, 6.231, 3.195], [0.0, 0.0, 4.557], [8.308, 4.154, 4.557], [8.308, 8.308, 4.557], [4.154, 12.462, 4.557], [4.154, 4.154, 4.557], [4.154, 8.308, 4.557], [6.238, 0.004, 5.899], [6.254, 4.13, 5.919], [6.238, 8.291, 5.908], [2.052, 12.462, 5.935], [2.044, 4.147, 5.948], [2.047, 8.311, 5.95], [1.936, 6.228, 7.543], [6.185, 10.386, 7.459], [6.241, 6.208, 7.493], [6.267, 2.055, 7.517], [1.957, 2.064, 7.548], [1.929, 10.397, 7.545], [4.126, 2.072, 9.055], [4.084, 10.374, 9.054], [4.105, 6.174, 9.032], [8.163, 10.403, 9.21], [8.233, 6.225, 9.342], [-0.04, 2.046, 9.377], [4.72, 4.135, 10.307], [4.677, 12.461, 10.265], [4.644, 8.243, 10.246], [7.204, 8.359, 10.296], [7.237, 4.126, 10.454], [7.262, 12.407, 10.434], [1.43, 6.222, 12.274], [1.434, 1.959, 12.3], [3.559, 4.086, 12.498], [5.658, 10.334, 12.439], [3.547, 12.402, 12.524], [3.59, 8.205, 12.535], [7.77, 8.319, 12.678], [7.813, 4.068, 12.873], [5.703, 1.928, 12.87], [7.808, 12.309, 12.872], [5.678, 6.197, 13.091], [1.576, 10.249, 13.134], [0.45, 6.343, 15.008], [3.654, 3.99, 15.378], [1.39, 1.986, 15.247], [4.458, 9.828, 15.06], [3.409, 12.461, 15.539], [7.196, 8.702, 15.536], [2.884, 7.584, 16.094], [7.499, 3.811, 15.848], [5.556, 1.775, 15.648], [5.585, 6.192, 15.912], [7.757, 12.377, 15.938], [1.555, 10.217, 16.079], [1.612, 4.985, 17.032], [5.232, 4.265, 18.005], [7.784, 6.308, 18.321], [2.055, 2.343, 18.163], [4.949, 10.426, 17.921], [2.369, 11.866, 18.454], [5.145, 7.697, 18.375], [7.701, 3.121, 19.06], [0.07, 9.966, 18.655], [3.105, 5.798, 19.199], [5.449, 1.446, 18.613], [2.976, 9.02, 20.344], [5.889, 4.743, 20.806], [0.205, 0.56, 20.321], [0.786, 7.199, 20.805], [3.586, 3.028, 20.726], [6.219, 11.348, 20.524], [3.462, -0.005, 21.121], [6.26, 8.291, 21.028], [0.823, 4.15, 21.374], [0.624, 10.288, 22.485], [3.42, 6.31, 22.745], [6.221, 1.831, 22.418], [3.306, 9.17, 23.321], [6.004, 5.179, 23.631], [0.639, 0.859, 23.23], [0.028, 6.873, 23.626], [2.932, 2.642, 23.567], [5.638, 10.824, 23.375], [2.655, 11.658, 24.849], [5.429, 7.764, 25.3], [-0.26, 3.483, 24.818], [7.799, 9.378, 25.109], [2.074, 5.2, 25.008], [4.935, 0.981, 24.828], [2.072, 8.219, 26.144], [4.755, 4.127, 26.164], [7.501, -0.105, 25.881]]}}], "notes_on_the_results": {"notes": ["in cells 1 and 2 the two interfaces together are rich in the semiconductor's anions, as the search could choose among a face's endings and add atoms; a real contact with fewer to draw on could have another barrier", "at electron barriers under 0.17 eV the Fermi level is inside r²SCAN's own conduction band, whose electrons may hold the barrier up", "in all of its cells the two crystals have mixed, so the interface isn't abrupt: the barrier there is that of the mixed layer found, and not of the contact's own crystal and face, and the interface energy includes the heat of that reaction, as far as this thin cell and short search let it go", "the search could add or remove atoms at the chemical potentials given, as if from a reservoir, and the interface energy includes what that gained; had the two crystals been their only source, with pure elements left over or the alloy's proportions shifted, the same cells would give −1.66 J/m², or less if those elements reacted in turn", "in cell 1 the thin contact has sheared, changed its structure or lost its order, as most atoms in its middle have left its crystal's sites, and the interface energy includes what that gained", "along (001) this ordered alloy is a stack of pure planes, and the search tried only three of each face's four endings, so which parent compound's layer meets the contact, and a surplus of up to a plane, may come from that limit or from only a slight preference", "the calculated gap is 0.2 to 0.4 eV narrower than the measured one"]}, "run_times": ["structure search with the learned potential PET-MAD, 5 runs (105 to 177 atoms): 414 to 1,323 s each on 16 vCPUs (AMD EPYC, Intel Xeon).", "structure search with the learned potential PET-MAD, 2 runs (106 to 178 atoms): 876 to 1,177 s each on 16 vCPUs (AMD EPYC).", "r²SCAN relaxation of a contact's cell in our DFT code (106 atoms): 210 s on 16 vCPUs (Intel Xeon).", "r²SCAN single point of a contact's cell in our DFT code, 2 runs (106 to 178 atoms): 96 to 98 s each on 32 vCPUs (AMD EPYC, Intel Xeon).", "r²SCAN single point of the bulk semiconductor in our DFT code (4 atoms): 7 s on 16 vCPUs (Intel Xeon).", "r²SCAN single points of the bulk references in our DFT code, 6 runs (1 to 12 atoms): 4 to 16 s each on 8 vCPUs (AMD EPYC, Intel Xeon).", "r²SCAN single points of the bulk references in our DFT code (2 atoms): 5 s on 16 vCPUs (AMD EPYC).", "r²SCAN relaxation of a contact's cell in our DFT code (178 atoms): 1,574 s on 32 vCPUs (Intel Xeon)."]}